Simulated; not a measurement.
{"formula": "La6CoNiSn2", "space_group": "I4/mmm", "property": "relaxed structure and formation energy", "method": {"name": "r²SCAN", "program": "dft", "known_error": "On alloys and other crystals with few anions or none in our tests, it missed measured formation enthalpies by 0.05 eV per atom and volumes by 1.5% on average. Its competing phases and elements may have used any of our builds. Put on one zero, their energies agreed within 0.13 meV per atom in nine of ten, but about one magnetic run in fifty ended in another state."}, "notes": ["A learned potential took the relaxation's first steps, and DFT finished it. No distortion of lower symmetry was looked for, except any that an order of spins or orbitals brings, so the crystal may be unstable against one.", "The values with spin–orbit coupling rest on a further run, with no atom moved. All the others leave it out.", "The hull is built from a list of measured and predicted phases of these elements, in the same method. Most of those were relaxed by a learned potential and then loosely by DFT, which in a few left the potential's cell as it was.", "In our tests the cohesive energies of 22 transition metals missed by 0.4 eV per atom on average, and a compound carries its elements' errors in proportion.", "The states at the Fermi level are averaged over about 0.1 eV.", "A label such as La1 counts that element's sites, in the structure's order.", "Our list of phases has no other structure of this formula, so none was compared.", "r²SCAN puts the magnetic metals Cr, Fe and Co too low in energy beside many of their compounds, so one that has been made can seem unstable, most of all where that element is among its competing phases. In our tests, the formation energies of CoSb, Co₂P, Zr₂Co, HfCo₂, FeGe, FeSi and Cr₃Si lay about 0.1 to 0.2 eV per atom above measured ones, but those of Pt's alloys with Cr or Fe (CrPt₃, FePt, FePt₃ and Fe₃Pt) lay about as far below. r²SCAN puts grey tin, the reference for Sn, about 0.1 eV per atom too far below white tin, the metal (against the real difference in Mehl et al., arXiv:2010.07168). So a metal's formation energy can be about 0.1 eV too high for each Sn atom, as our fit to measured intermetallics also finds, with a wide scatter. That changes its energy above the hull only where elemental Sn is a competing phase."], "values": {"formation_energy_eV_per_atom": -0.477, "energy_above_hull_meV_per_atom": 53, "cohesive_energy_eV_per_atom": 4.43, "band_gap_eV": 0.0, "states_at_fermi_level_per_eV_per_atom": 0.49, "unenhanced_sommerfeld_coefficient_mJ_per_K2_per_mol_of_atoms": 1.16, "density_g_per_cm3": 6.48, "volume_Å3_per_atom": 30.45, "magnetic_order": "none", "formation_energy_with_spin_orbit_eV_per_atom": -0.477, "band_gap_with_spin_orbit_eV": 0.0, "states_at_fermi_level_with_spin_orbit_per_eV_per_atom": 0.49, "dimensions_of_bonding": 3, "is_polar": false, "nearest_neighbours_Å": {"La–Co": 2.52, "La–Ni": 2.52, "La–Sn": 3.76}, "neighbours": {"La1": "1 Ni at 2.52 Å, 1 Co at 2.89 Å (Ni–La–Co 180°), 4 Sn at 3.76 Å and 8 La (4 at 3.76 and 4 at 3.83 Å)", "La2": "1 Co at 2.52 Å, 1 Ni at 2.79 Å (Co–La–Ni 180°), 8 La at 3.56 to 3.94 Å and 4 Sn at 3.79 Å", "Co": "6 La (4 at 2.52 and 2 at 2.89 Å) [octahedron, uneven bonds]", "Ni": "6 La (2 at 2.52 and 4 at 2.79 Å) [octahedron, uneven bonds]", "Sn": "12 La (4 at 3.76 and 8 at 3.79 Å) [cuboctahedron]"}, "lowest_mixture_of_other_formulas": [{"formula": "La5NiSn2", "space_group": "Pbam", "share_of_atoms": 0.8, "formation_energy_eV_per_atom": -0.645, "structure_is_by_analogy": true}, {"formula": "LaCo", "space_group": "P6_3/mmc", "share_of_atoms": 0.2, "formation_energy_eV_per_atom": -0.07, "structure_is_from": "our own calculations"}], "energy_above_that_mixture_meV_per_atom": 53}, "structure": {"cell": {"a": 7.501, "c": 10.824}, "sites": [["La", "4e", 0, 0, 0.2672], ["La", "8h", 0.2373, 0.2373, 0], ["Co", "2a", 0, 0, 0], ["Ni", "2b", 0, 0, 0.5], ["Sn", "4d", 0, 0.5, 0.25]], "relaxed_in": "r²SCAN", "before_relaxation": {"source": "a calculated one from the Alexandria database", "space_group": "I4/mmm", "cell": {"a": 7.529, "c": 10.845}, "sites": [["La", "4e", 0, 0, 0.2615], ["La", "8h", 0.2401, 0.2401, 0], ["Co", "2a", 0, 0, 0], ["Ni", "2b", 0, 0, 0.5], ["Sn", "4d", 0, 0.5, 0.25]]}}, "notes_on_the_results": {"notes": ["The formation energy is relative to double hcp La, ferromagnetic fcc Co (lower in r²SCAN than its usual form), ferromagnetic fcc Ni and grey Sn.", "No lower state came from starting with parallel spins."]}, "run_times": {"relaxation_and_ground_state": ["The learned potential PET-OMat, first guess at the structure, which DFT may not use (10 atoms): 7 s on 4 vCPUs (Intel Xeon).", "r²SCAN single point, 5 runs (10 atoms): from 11 s (144 k-points, light settings) to 27 s (144 k-points, spin-polarised, light settings) on 4 vCPUs (AMD EPYC), summing to 1.8 min.", "r²SCAN relaxation (10 atoms, 5×5×5 k-mesh, 7 steps): 10 s on 16 vCPUs (AMD EPYC).", "r²SCAN single point with band energies (10 atoms, 144 k-points, bands at 94 k-points): 14 s on 16 vCPUs (AMD EPYC).", "r²SCAN single point with density of states (10 atoms, 75 k-points, 600-point k-mesh for the density of states): 22 s on 4 vCPUs (AMD EPYC).", "r²SCAN+SOC single point with density of states (10 atoms, 75 k-points, 600-point k-mesh for the density of states): 41 s on 16 vCPUs (Intel Xeon).", "Together these used 27 vCPU-minutes."]}}